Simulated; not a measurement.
{"formula": "CuAlS2", "space_group": "I-42d", "property": "point defect", "of": {"defect": "Al on S's site"}, "method": {"name": "HSE06 supercell at one k-point, with the atoms held where r²SCAN left them after a search in PBEsol, and corrected for its size", "program": "VASP 6.6.1, with our DFT code for the band gap and the permittivities, and pydefect 0.10.1 for the correction", "known_error": "This sort of defect wasn't checked systematically, but donors' levels deeper than 0.1 eV were 0.3 eV from measured ones on average, and anion vacancies' 0.5 eV."}, "notes": ["Charges from +3 to −3 were calculated, in a supercell of 48 atoms whose images lie 9.9 Å apart. There, at one mean-value k-point, away from Γ, VASP relaxed 20 defect structures with PBEsol, and then, with r²SCAN, the best at each charge that the defect held. A relaxation stops, often at its first step in the second functional, once it is predicted to gain under 4 meV more in the first or 8 meV in the second, and that gain is counted. One that runs out of steps may have up to 50 meV left. The size correction (after Kumagai and Oba) uses a static permittivity of 7.8 to 8.1 by axis.", "VASP then ran HSE06 on six of the defect's structures and on the perfect cell, with the atoms held. Those are the states that were stable in r²SCAN or might become so, and the hybrid hasn't tested any other charge. The valence-band top is the perfect cell's highest level, moved by r²SCAN's step from its k-point to the true top, and the gap of 3.2 eV is HSE06's by our DFT code.", "Only the nearest neighbours are listed, so longer bonds may be left out.", "The remaining notes are on the crystal's structure and ground state.", "r²SCAN puts Cu's and Ag's filled d levels too high, so such a compound's gap is typically 0.6 to 1.1 eV too narrow, and can close."], "caution": "Some of these results are doubtful; see the notes after them.", "values": {"host_band_gap_eV": 3.16, "stable_charges": [2, 1, 0, -1, -2], "transition_levels": [{"charges": "+2/+1", "above_valence_band_eV": 0.24, "below_conduction_band_eV": 2.92}, {"charges": "+1/0", "above_valence_band_eV": 1.38, "below_conduction_band_eV": 1.78}, {"charges": "0/-1", "above_valence_band_eV": 2.27, "below_conduction_band_eV": 0.89}, {"charges": "-1/-2", "above_valence_band_eV": 3.06, "below_conduction_band_eV": 0.09}]}, "structure": {"cell": {"a": 5.294, "c": 10.478}, "sites": [["Cu", "4a", 0, 0, 0], ["Al", "4b", 0, 0, 0.5], ["S", "8d", 0.2568, 0.25, 0.125]], "relaxed_in": "r²SCAN", "starting_structure": "a measured one from the Crystallography Open Database"}, "ground_state": {"method": "r²SCAN", "program": "our DFT code", "energy_above_hull_meV_per_atom": 0, "magnetic_order": "none"}, "notes_on_the_results": {"notes": ["As the Fermi level rises through the gap, the defect's charge goes from +2 to +1, then 0, then −1, then −2. (+2/+1) lies 0.24 eV above the valence-band top and 2.92 eV below the conduction-band bottom. (+1/0) lies 1.38 eV above the valence-band top and 1.78 eV below the conduction-band bottom. (0/−1) lies 2.27 eV above the valence-band top and 0.89 eV below the conduction-band bottom. (−1/−2) lies 3.06 eV above the valence-band top and 0.09 eV below the conduction-band bottom.", "Counting from the valence-band top, the study from r²SCAN's energies, in the same gap, has (+2/+1) at 0.55 eV; (+1/0) at 1.49 eV; (0/−1) at 2.36 eV; (−1/−2) at 3.05 eV.", "At a charge of −2, with one unpaired electron and 66% of the atoms' spin on one Al and two Cu, it has 2 Cu at 2.33 to 2.38 Å and 2 Al at 2.41 Å, where S had 2 Al at 2.26 Å and 2 Cu at 2.31 Å, and lies 0.4 Å off the site. At a charge of −1, it has 2 Cu at 2.36 to 2.50 Å and 2 Al at 2.46 Å, where S had 2 Al at 2.26 Å and 2 Cu at 2.31 Å, and lies 0.4 Å off the site. At a charge of 0, with one unpaired electron and 45% of the atoms' spin on one Al and one Cu, it has 2 Cu at 2.46 to 2.58 Å and 2 Al at 2.49 Å, where S had 2 Al at 2.26 Å and 2 Cu at 2.31 Å, and lies 0.4 Å off the site. At a charge of +1, it has 2 Al at 2.53 Å and 2 Cu at 2.57 to 2.59 Å, where S had 2 Al at 2.26 Å and 2 Cu at 2.31 Å, and lies 0.3 Å off the site. At a charge of +2, with one unpaired electron and 62% of the atoms' spin on three Al and two S, it has 2 Cu at 2.51 Å and 2 Al at 2.68 Å, where S had 2 Al at 2.26 Å and 2 Cu at 2.31 Å, and lies 0.4 Å off the site.", "That near the valence-band top, and at so high a charge, (+2/+1) may not lie in the gap at all, given the error of the correction for the cell's size. That near the conduction-band bottom, and at so high a charge, (−1/−2) may not lie in the gap at all, given the error of the correction for the cell's size. Not every starting structure settled in the search for a distortion that traps a hole at a charge of −1, so a lower state at a charge of 0 may have been missed.", "HSE06 often makes so wide a gap too narrow, by a few tenths of an eV or, in the widest, by over 2 eV, so levels may lie further from one edge or both than is given, and one just inside the true gap may be missed."]}, "run_times": {"this_property": ["Our DFT code, r²SCAN single point (8 atoms, 75 k-points): 2 s on 4 vCPUs (AMD EPYC).", "Our DFT code, HSE06 single point with band energies (8 atoms, 75 k-points, bands at 2 k-points): 17 s on 16 vCPUs (AMD EPYC).", "Our DFT code, r²SCAN single point with band energies (8 atoms, 147 k-points, bands at 4 k-points): 3 s on 4 vCPUs (AMD EPYC).", "Our DFT code, r²SCAN DFPT Γ-point phonons, permittivity and Born charges with their ground state (8 atoms, 5×5×5 k-mesh, 6×6×6 k-mesh for the field's response in a reduced basis): 66 s on 16 vCPUs (AMD EPYC).", "pydefect, finite-size charge corrections, 36 runs: 2 s each on 4 vCPUs (Intel Xeon), summing to 72 s.", "Its runs, timed or not, include those on the perfect crystal, and the semilocal search for the defect's structures."]}}